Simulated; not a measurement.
{"formula": "PrCuPb", "space_group": "P6_3/mmc", "property": "Seebeck coefficient against doping and temperature", "of": {"carriers": "electrons"}, "method": {"name": "Boltzmann equation at a constant relaxation time, on HSE06's bands without spin–orbit coupling, as our own script fitted them to its levels and r²SCAN's", "program": "Our DFT code and BoltzTraP2 26.3.1", "known_error": "In our tests on five undoped semimetals at 300 K, it had the wrong sign in two, and missed the measured coefficients by 8 to 79 μV/K, while it gave another, Fe₂VAl, a false gap of about 1 eV. In later tests with our DFT code on ScAs and WSi₂, whose bands overlap by over 1 eV, it had the right signs, and missed their small coefficients by up to 7 μV/K. Our only test on a doped crystal whose bands overlap by over 0.1 eV in r²SCAN was Cu₃SbSe₄, which is really a semiconductor, and there it missed measured coefficients by up to 370 μV/K. Those tests were with spin–orbit coupling."}, "notes": ["Each mass is that of one parabolic band with as many electrons and the same conductivity or Seebeck coefficient. Those are of the electrons alone, and count the undoped crystal's own among them.", "The values without an axis are for grains of all orientations side by side.", "While one sign of carrier conducts, the coefficient depends on how the relaxation time changes with energy, and not on its length. The second set of values has scattering in proportion to the density of states, which in doped crystals missed measurements by more, nearly always falling short, and sometimes had the wrong sign. Among undoped semimetals it had the measured sign in CoSi, NbP, NbAs, TaAs and ScAs, but on r²SCAN's bands not in Fe₂VAl.", "Doping only moves the Fermi level in the static crystal's bands, which is crude at 10²¹ per cm³. Phonon drag and polarons are left out, and whether the crystal can be so doped or so heated isn't calculated.", "The remaining notes are on the crystal's structure and ground state.", "A real form can lie above another if it is made at high pressure or temperature. DFT can also misrank two forms, as r²SCAN puts rutile above anatase, and hcp Co above bcc.", "Pr is calculated as trivalent, with its 4f electrons held in the core, so their moment and levels are left out. Its PAW file is pslibrary's, regenerated with an added f projector that was set by agreement with VASP.", "The ground state's values with spin–orbit coupling are our DFT code's without it, plus the changes that VASP finds in r²SCAN, since our DFT code can't add it with our PAW files that hold 4f electrons in the core."], "caution": "Some of these results are doubtful; see the notes after them.", "structure": {"cell": {"a": 4.617, "c": 8.095}, "sites": [["Pr", "2a", 0, 0, 0], ["Cu", "2c", "1/3", "2/3", 0.25], ["Pb", "2d", "1/3", "2/3", 0.75]], "relaxed_in": "r²SCAN", "starting_structure": "a calculated one from the Materials Project"}, "values": {"net_doping_per_cm3": [1e+18, 1e+19, 1e+20, 1e+21], "seebeck_coefficient_microvolt_per_K": {"300 K": [-5, -5, -5, -10], "600 K": [-12, -12, -13, -16], "900 K": [-18, -18, -18, -21]}, "seebeck_coefficient_with_scattering_by_density_of_states_microvolt_per_K": {"300 K": [12, 12, 11, 1], "600 K": [14, 14, 14, 13], "900 K": [16, 16, 16, 22]}, "seebeck_coefficient_by_axis_microvolt_per_K": {"a": {"300 K": [-7, -7, -8, -10], "600 K": [-16, -16, -16, -16], "900 K": [-22, -22, -22, -20]}, "c": {"300 K": [7, 7, 7, -11], "600 K": [6, 6, 5, -18], "900 K": [-1, -1, -3, -27]}}, "conductivity_over_relaxation_time_1e18_per_ohm_m_s": {"300 K": [160, 160, 160, 170], "600 K": [160, 160, 160, 180], "900 K": [160, 160, 160, 170]}, "conductivity_over_relaxation_time_by_axis_1e18_per_ohm_m_s": {"a": {"300 K": [190, 190, 200, 220], "600 K": [190, 190, 200, 220], "900 K": [190, 190, 200, 220]}, "c": {"300 K": [80, 80, 79, 77], "600 K": [82, 82, 82, 83], "900 K": [86, 86, 86, 90]}}, "undoped_seebeck_coefficient_microvolt_per_K": {"300 K": -5, "600 K": -12, "900 K": -18}, "undoped_seebeck_coefficient_with_scattering_by_density_of_states_microvolt_per_K": {"300 K": 12, "600 K": 14, "900 K": 16}, "undoped_seebeck_coefficient_by_axis_microvolt_per_K": {"a": {"300 K": -7, "600 K": -16, "900 K": -22}, "c": {"300 K": 7, "600 K": 6, "900 K": -1}}, "undoped_conductivity_over_relaxation_time_1e18_per_ohm_m_s": {"300 K": 160, "600 K": 160, "900 K": 160}, "undoped_conductivity_over_relaxation_time_by_axis_1e18_per_ohm_m_s": {"a": {"300 K": 190, "600 K": 190, "900 K": 190}, "c": {"300 K": 80, "600 K": 82, "900 K": 86}}, "undoped_carriers_of_each_sign_per_cm3": {"300 K": 7.5e+20, "600 K": 7.9e+20, "900 K": 8.7e+20}, "fermi_level_above_the_conduction_band_bottom_eV": {"300 K": [0.34, 0.34, 0.35, 0.45], "600 K": [0.33, 0.33, 0.34, 0.45], "900 K": [0.32, 0.32, 0.33, 0.43]}, "conductivity_mass_in_electron_masses": {"300 K": [0.26, 0.26, 0.27, 0.35], "600 K": [0.28, 0.28, 0.28, 0.36], "900 K": [0.31, 0.31, 0.32, 0.4]}, "seebeck_mass_in_electron_masses": {"300 K": [0.72, 0.72, 0.74, 0.88], "600 K": [0.76, 0.77, 0.77, 0.85], "900 K": [0.8, 0.81, 0.81, 0.87]}, "highest_power_factor_over_relaxation_time_1e10_W_per_m_K2_s": {"300 K": 1.8, "600 K": 4.6, "900 K": 7.9}, "doping_at_that_power_factor_per_cm3": {"300 K": 1e+21, "600 K": 1e+21, "900 K": 1e+21}, "seebeck_coefficient_at_that_power_factor_microvolt_per_K": {"300 K": -10, "600 K": -16, "900 K": -21}, "overlap_of_these_bands_eV": 1.4}, "ground_state": {"method": "r²SCAN", "program": "our DFT code", "energy_above_hull_meV_per_atom": 46, "magnetic_order_without_4f_moments": "none"}, "notes_on_the_results": {"notes": ["The bands are r²SCAN's, corrected by a fit to HSE06's own levels at 58 k-points. Near the edges the fit misses a point that is left out of it by about 5 meV, on average.", "The bands have an overlap of 1.40 eV, against an overlap of 1.23 eV in r²SCAN. A narrow gap or an overlap can change much with the method, and these results with it. The 4f electrons of Pr are held in the core. That leaves out their moments, which would scatter the carriers, and their levels, which may lie in the gap and trap them.", "Within 0.3 eV of their bottom, the conduction bands have minima at M (3 valleys). Valleys with a barrier of under 15 meV between them count as one.", "These bands leave out spin–orbit coupling, which our DFT code can't give with the PAW files that we made to hold 4f in the core. It would change the coefficient wherever it splits or moves a band's edge. In VASP's r²SCAN, the bands have an overlap of 1.25 eV with it, and an overlap of 1.21 eV without.", "BoltzTraP2 interpolated the bands from 673 k-points that symmetry leaves distinct, and misses further points in and around the overlap by about 6 meV.", "If the real crystal has a gap, even HSE06 may leave it too narrow or closed, since the structure was relaxed without one, which can move the bonds that set it.", "The undoped crystal's own electrons and holes change the coefficient by 10 μV/K or more up to 10²¹ per cm³ at 300 K, up to 10²¹ at 600 K and up to 10²¹ at 900 K, and the second set's often at heavier doping and lower temperature too. Those values hang on the overlap, and on giving electrons and holes the same relaxation time.", "The undoped values hang on the overlap, and the coefficient above all on the assumption that electrons and holes have the same relaxation time. At 300, 600 and 900 K the two sets disagree even in its sign, so the bands alone don't settle it.", "The highest power factor is sought among the dopings of 10¹⁷ to 10²¹ per cm³ that give the coefficient the carriers' own sign, and leave the Fermi level within 0.5 eV of the overlap. At 300, 600 and 900 K it is still rising at one of those limits. At 300, 600 and 900 K its coefficient is under 100 μV/K in size, so the carriers' own conduction of heat would leave a poor thermoelectric.", "The remaining notes are on the crystal's structure and ground state.", "The crystal lies 46 meV per atom above another structure of this formula, one from Alexandria in space group F-43m."]}, "run_times": {"this_property": ["Our DFT code, r²SCAN single point with band energies, 5 runs (6 atoms, 405 k-points): from 11 s (bands at 18 k-points) to 27 s (bands at 178 k-points) on 4 vCPUs (Intel Xeon), summing to 83 s.", "Our DFT code, r²SCAN single point with band energies, 2 runs (6 atoms, 405 k-points): 5 s (bands at 245 k-points) and 5 s (bands at 248 k-points) on 16 vCPUs (AMD EPYC).", "Gaussian-process model of a hybrid's correction to the bands, 3 runs: 1 to 2 s each on 4 vCPUs (Intel Xeon), summing to 4 s.", "Our DFT code, HSE06 single point with band energies, 2 runs (6 atoms, 75 k-points, light settings): 2.5 min (bands at 28 k-points) and 3.8 min (bands at 20 k-points) on 16 vCPUs (Intel Xeon).", "BoltzTraP2, band interpolation and Boltzmann transport (6 atoms, 12 bands, 673 irreducible k-points): 36 s on 4 vCPUs (Intel Xeon).", "BoltzTraP2, band interpolation and search for valleys (6 atoms, 12 bands, 673 irreducible k-points): 27 s on 4 vCPUs (Intel Xeon).", "Together these used 1.9 vCPU-hours."]}}